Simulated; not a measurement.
{"formula": "FrRbH2Cl4", "space_group": "I422", "property": "band gap", "method": {"name": "HSE06, without phonons or spin–orbit coupling, but for the values that name the coupling", "program": "dft"}, "notes": ["The change that spin–orbit coupling makes to the gap is from HSE06 made self-consistent with it.", "The remaining notes are on the crystal's structure and ground state.", "Nearly all the compounds of Fr from which the hull is built are copies of like elements' compounds, so a missing competing phase is likelier than usual."], "values": {"band_gap_eV": 6.56, "gap_type": "direct", "valence_top_at": "Γ", "conduction_bottom_at": "Γ", "least_direct_gap_eV": 6.56, "band_gap_with_spin_orbit_eV": 6.42, "gap_type_with_spin_orbit": "indirect, but nearly direct", "least_direct_gap_with_spin_orbit_eV": 6.43}, "structure": {"cell": {"a": 7.233, "c": 8.687}, "sites": [["Fr", "2a", 0, 0, 0], ["Rb", "2b", 0, 0, 0.5], ["H", "4d", 0, 0.5, 0.25], ["Cl", "8j", 0.1521, 0.6521, 0.25]], "relaxed_in": "r²SCAN+rVV10", "starting_structure": "a guess, made by putting other elements into another crystal's structure, with its cell estimated from like compounds, by learned potentials and a fit to DFT's volumes"}, "ground_state": {"method": "r²SCAN+rVV10", "program": "dft", "energy_above_hull_meV_per_atom": 12, "band_gap_eV": 5.82, "band_gap_with_spin_orbit_eV": 5.67, "magnetic_order": "none"}, "notes_on_the_results": {"on_the_method": {"known_error": "In our tests on 19 halides to which it gave over 6 eV, HSE06 was 2 eV narrower than the measured gap on average."}}, "run_times": {"this_property": ["HSE06 single point with band energies, 2 runs (8 atoms): 10 s (16 k-points, bands at 1 k-point) and 18 s (3×3×3 k-mesh, bands at 4 k-points) on 16 vCPUs (Intel Xeon).", "HSE06+SOC single point with band energies (8 atoms, 16 k-points, bands at 1 k-point): 77 s on 32 vCPUs (Intel Xeon).", "Together these used 49 vCPU-minutes."]}}